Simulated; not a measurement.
{"film": "amorphous In–Ga–Zn oxide (In:Ga:Zn = 1:3:6)", "defect": "an oxygen vacancy", "method": "Plane-wave PAW DFT in VASP 6.6.1, with the potentials In_d, Ga_d_GW, Zn, O and H, at 450 eV, in a periodic amorphous cell of about 72 metal atoms, made self-consistent at the one k-point (¼, ¼, ¼). Each run begins with a rough one in PBEsol, which in a charged cell gives a BRMIX warning, as it starts from neutral atoms. Every run is a single point at a structure that r²SCAN relaxed in our DFT code, in a cell that a learned potential had quenched. A defect's structure is a minimum from a search about one site. It needn't be the lowest there, nor its charge the stable one. The cell has one defect for about 100 O, and a uniform background cancels any charge. Its O are matched to the perfect film's by the least movement, which also names any vacant site, and a distance from the defect is from the nearest of that site and its H. r²SCAN and LAK are meta-GGAs, and HSE06 is a screened hybrid. A quadrupole coupling, as NMR sees it, is C_Q = eQV_zz/h, where V_zz is the largest principal value in size of the electric field gradient at the nucleus, with the atoms at rest and no spin. η is that tensor's asymmetry, from 0 to 1, and near 1 the sign of C_Q means little. Q is 2.85783 for ²H, −25.58 for ¹⁷O, 772 for ¹¹⁵In, 107 for ⁷¹Ga and 122 for ⁶⁷Zn, in mb (Pyykkö, Mol. Phys. 116, 1328, 2018), the last good to 8%. The cores are frozen, so their polarisation is left out. The atoms described are any H, any hydroxyl's O, the nearest metal to any H on metal and, where electrons are trapped, the nearby metal or pair of metals whose spheres gain most s electrons in r²SCAN. Beside an H, those must also match the metals that hold the electrons in our DFT code. If that leaves no O or no metal, the most changed one is added, which is that within 4 Å whose 1s level the defect moves most, up or down. In, Ga and Zn count as bonded to O within 2.65, 2.35 and 2.5 Å, and to H within 2.45, 2.2 and 2.25, and H to O within 1.3.", "film's_making": "The film is modelled by 8 cubic, periodic and stoichiometric cells of 154 atoms, with no surface and no hydrogen of their own. A learned potential cooled each from a melt, at 10 K/ps from 1,900 to 700 K, at no pressure. r²SCAN relaxed the cells to zero pressure, though a cube keeps a shear stress of about 1 GPa, and aged them: it put a vacancy (neutral, and +2) or a proton at each O, or a hydride beside each metal atom, relaxed, undid that and relaxed again, and kept any form that was over 0.04 eV lower with no O–O or metal–metal bond. A wider search can still find lower ones. A sputtered or ALD film isn't made so, and its structure may differ.", "known_errors": "Against PySCF's r²SCAN with all electrons in 11 small molecules, the gradients at In, Ga and Zn were on average 10 to 12% too small with the usual potentials, and 2 to 4% with semicore ones, which free the next s and p shells. With either they were about 4% too small at O, and 3% too large at H. In four cells of amorphous InGaZnO₄, semicore potentials raised In's by 10%, Ga's by 9% and Zn's by 4%. No value here is corrected for that. In five defects' cells with the usual potentials, a cutoff of 600 eV or four k-points moved an element's in r²SCAN by under 1% on average. No larger cell was tried, and no second code has repeated a film.", "lab_check": "Against seven measured couplings of Zn, Ga and O in crystalline oxides and hydroxides, r²SCAN's median miss was 20%, which misses our bar of 15%, LAK's 20% and HSE06's 18%. r²SCAN's were 20 to 26% too small at three Ga, 43% at the one Zn, and up to 17% too large at three O. With semicore potentials, which we tried afterwards, its median miss was 18%. We found none at In or H, or in a film.", "series": "Quadrupole couplings: oxygen vacancies in amorphous In–Ga–Zn oxide (In:Ga:Zn = 1:3:6)", "cell": {"name": "cell 5, site 106", "atoms_with_no_defect": "In7 Ga21 Zn42 O84", "side_Å": 12.36, "film's_density_g/cm³": 5.44}, "charge": "0", "metals_about_the_vacant_site_in_the_perfect_film": "GaZn3", "atoms_within_4_Å_of_the_defect_or_described_below,_by_their_numbers_in_this_cell,_xyz_in_Å": "the vacant site: 0.00 0.00 0.00; Ga 24: -0.94 0.41 -0.94; Zn 28: -0.03 -1.73 -0.15; Zn 29: 0.39 0.35 1.77; O 110: 1.97 1.14 0.90; O 114: -1.80 1.70 0.10; Zn 67: 1.40 1.92 -0.90; O 92: -0.03 -1.79 1.87; O 118: -0.07 1.63 -2.20; O 147: -2.37 -0.35 -1.90; O 93: -1.31 -2.67 -1.50; O 129: -0.13 2.16 2.55; O 86: 2.96 -0.81 -1.37; Zn 51: -1.01 3.13 1.09; O 103: 1.19 -3.21 -0.78; In 3: 3.47 -0.29 0.62; O 79: 0.77 3.52 0.14; O 111: -2.40 -0.26 2.75; Ga 11: -0.95 -1.21 3.42; O 126: 0.47 -0.08 3.87; Zn 30: -3.17 -2.02 -1.31", "nuclei": [{"nucleus": "¹⁷O of atom 110", "is": "the most changed O within 4 Å", "neighbours_(and_how_many_O_each_metal_has)": "Zn at 1.97 Å (4 O), Zn at 2.04 Å (4 O), In at 2.09 Å (5 O), In at 2.33 Å (6 O)", "from_the_defect_Å": 2.45, "in_the_perfect_film": "Zn at 2.03 Å (4 O), In at 2.08 Å (5 O), Zn at 2.09 Å (5 O), In at 2.20 Å (6 O)", "moved_from_there_Å": 0.29, "in_the_perfect_film_in_r²SCAN": {"C_Q_MHz": -3.13, "η": 0.26}, "C_Q_MHz": {"r²SCAN": -1.45, "LAK": -1.3, "HSE06": -1.67}, "η": {"r²SCAN": 0.68, "LAK": 0.73, "HSE06": 0.58}}, {"nucleus": "⁷¹Ga of atom 24", "is": "a metal with a share of the trapped electrons", "neighbours": "O at 1.86, 1.87 and 1.96 Å; nearest metal Zn at 2.46 Å", "from_the_defect_Å": 1.39, "in_the_perfect_film": "O at 1.83, 1.83, 1.85 and 1.91 Å; nearest metal Zn at 2.87 Å", "moved_from_there_Å": 0.57, "s_electrons_gained_in_r²SCAN": 0.1, "in_the_perfect_film_in_r²SCAN": {"C_Q_MHz": 11.1, "η": 0.63}, "C_Q_MHz": {"r²SCAN": -17.9, "LAK": -19.3, "HSE06": -19.1}, "η": {"r²SCAN": 0.69, "LAK": 0.65, "HSE06": 0.67}}, {"nucleus": "⁶⁷Zn of atom 28", "is": "a metal with a share of the trapped electrons", "neighbours": "O at 2.02, 2.02 and 2.08 Å; nearest metal Ga at 2.46 Å", "from_the_defect_Å": 1.74, "in_the_perfect_film": "O at 1.93, 1.94, 2.01 and 2.02 Å; nearest metal In at 3.07 Å", "moved_from_there_Å": 0.21, "s_electrons_gained_in_r²SCAN": 0.07, "in_the_perfect_film_in_r²SCAN": {"C_Q_MHz": 26.3, "η": 0.34}, "C_Q_MHz": {"r²SCAN": 23.7, "LAK": 24.3, "HSE06": 24.5}, "η": {"r²SCAN": 0.42, "LAK": 0.45, "HSE06": 0.46}}], "other_atoms_within_4_Å": {"columns": "the atom (and its neighbours), its distance from the defect in Å, C_Q in MHz in the perfect film in r²SCAN, the same here in r²SCAN, LAK and HSE06, and η here in r²SCAN", "rows": ["Zn 29 (4 O) 1.85 -21.2 23.2 23.5 23.3 0.22", "O 114 (Ga2Zn) 2.48 4.39 4.99 4.67 5.13 0.63", "Zn 67 (4 O, was 5 O) 2.54 12.2 13.8 14.2 14.2 0.43", "O 92 (GaZn3, was GaZn2) 2.59 4.91 4.54 4.29 4.69 0.54", "O 118 (GaZn3) 2.74 -1.94 -3.02 -2.88 -3.03 0.68", "O 147 (Ga2Zn) 3.05 4.74 4.07 3.81 4.23 0.42", "O 93 (InGaZn2) 3.33 -3.12 -2.68 -2.67 -2.73 0.40", "O 129 (InZn3) 3.34 -1.81 1.13 1.06 1.21 0.28", "O 86 (InGaZn) 3.37 4.95 4.86 4.56 5.05 0.34", "Zn 51 (4 O) 3.46 22.2 18.3 18.6 18.9 0.70", "O 103 (InGaZn2) 3.51 3.28 3.57 3.36 3.68 0.48", "In 3 (5 O) 3.54 -150 -140 -140 150 0.99", "O 79 (InZn3) 3.61 -2.19 -2.74 -2.63 -2.85 0.35", "O 111 (Ga2Zn) 3.66 4.83 5.89 5.52 6.10 0.26", "Ga 11 (4 O) 3.75 -15.9 15.7 15.7 16.2 0.95", "O 126 (GaZn3) 3.90 -1.85 -2.79 -2.69 -2.89 0.93", "Zn 30 (4 O) 3.98 13.1 13.4 13.8 13.7 0.59"]}, "run_times": ["r²SCAN ground state, with core levels and field gradients, in VASP, 2 runs (153 to 154 atoms): 443 to 549 s each on 16 vCPUs (AMD EPYC, Intel Xeon).", "LAK ground state, with core levels and field gradients, in VASP (153 atoms): 723 s on 16 vCPUs (AMD EPYC).", "HSE06 ground state, with core levels and field gradients, in VASP (153 atoms): 1,827 s on 16 vCPUs (AMD EPYC)."]}